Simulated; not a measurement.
{"formula": "C12H16Cl4CuN2", "space_group": "C2/c", "property": "band gap", "method": {"name": "HSE06, without phonons or spin–orbit coupling", "program": "dft", "known_error": "In our tests on 44 magnetic insulators of 3d metals, HSE06 missed the measured gap, mostly an edge of absorption, by 0.7 eV on average, and was usually too wide."}, "notes": ["Excitations within a partly filled d shell can absorb light far below this gap.", "Coordinates of k are in the reciprocal axes of the conventional cell.", "The remaining notes are on the crystal's structure and ground state.", "r²SCAN binds monovalent Cu in halides too weakly against divalent Cu and the metal, by 0.3 to 0.5 eV for each Cu atom in our tests against measurement. So it makes the real CuCl, CuBr and CuI unstable, and halides with less Cu too stable.", "r²SCAN+rVV10 can choose the wrong magnetic order, or give one to a crystal that really has none."], "caution": "The crystal's structure or ground state is in some doubt; see the notes after the results.", "structure": {"cell": {"a": 17.907, "b": 8.324, "c": 12.635, "beta": 124.93}, "sites": [["N", "8f", 0.1821, 0.0189, 0.0451], ["H", "8f", 0.0296, 0.2362, 0.9803], ["H", "8f", 0.0306, 0.1344, 0.8581], ["H", "8f", 0.064, 0.3413, 0.8938], ["H", "8f", 0.1004, 0.491, 0.7049], ["H", "8f", 0.1318, 0.1938, 0.7201], ["H", "8f", 0.1332, 0.0629, 0.4839], ["H", "8f", 0.2154, 0.4091, 0.1087], ["H", "8f", 0.2278, 0.3292, 0.3684], ["Cu", "4e", 0, 0.2289, 0.25], ["C", "8f", 0.0658, 0.2244, 0.9341], ["C", "8f", 0.161, 0.1761, 0.0332], ["C", "8f", 0.1665, 0.4413, 0.7782], ["C", "8f", 0.1845, 0.2773, 0.7869], ["C", "8f", 0.2299, 0.2815, 0.118], ["C", "8f", 0.2354, 0.4579, 0.366], ["Cl", "8f", 0.0849, 0.325, 0.452], ["Cl", "8f", 0.1109, 0.1112, 0.2457]], "relaxed_in": "r²SCAN+rVV10", "starting_structure": "a measured one from the Crystallography Open Database"}, "values": {"band_gap_eV": 3.0, "gap_type": "direct", "valence_top_at": "zone-boundary point k = (0, 0, 0.5)", "conduction_bottom_at": "zone-boundary point k = (0, 0, 0.5)", "least_direct_gap_eV": 3.0, "sizes_of_the_largest_moments_within_atomic_spheres_μB": {"Cu": 0.67}}, "ground_state": {"method": "r²SCAN+rVV10", "program": "dft", "energy_above_hull_meV_per_atom": 139, "band_gap_eV": 1.16, "magnetic_order": "antiferromagnetic", "kind_of_order_is_decided_in_this_method": false}, "notes_on_the_results": {"notes": ["The remaining notes are on the crystal's structure and ground state.", "The magnetic order is undecided, since the lowest states are too close to rank with confidence. The spins lie 7.4 Å or more apart and hardly couple, so they would be paramagnetic at all but the lowest temperatures.", "The gap depends on the order: in r²SCAN+rVV10 and on the same k-points, another state, with a net moment of 1.0 μB per formula unit, has a gap that is 0.05 eV narrower."]}, "run_times": {"this_property": ["HSE06 single point with band energies (70 atoms, 12 k-points, bands at 4 k-points, spin-polarised): 2.3 min on 32 vCPUs (Intel Xeon)."]}}